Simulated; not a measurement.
{"formula": "BaSeF", "space_group": "C2/m", "property": "orbital make-up of the electronic states", "method": {"name": "r²SCAN+rVV10, with Löwdin's projections of the states", "program": "our DFT code", "known_error": "In our tests on 61 crystals, our DFT code and VASP agreed within 0.05 eV on a centre and 1 point on a share nine times in ten, but another choice of orbitals often changes a share by 10 to 60% of itself, and typically moves a centre by 0.1 eV, or by 0.3 for an early metal's d and 0.7 for a metal's p."}, "notes": ["Our DFT code projects the states on free atoms' orbitals, made orthogonal by Löwdin's method, and our own script averages over energy, so counts and shares are approximate.", "A shell's centre is the mean energy of the middle 80% of its filled states, over all its element's atoms, and its marks are the means around their 10% and 90% points. Its count includes its share of the bonds, so a formally empty shell has one too.", "What a shell has below the lowest energy that is counted, as in the 2s bands of N, O and F, is left out, so its count can be short.", "Energies are from the valence-band top, and states are counted down to −12 eV, or −17 for Ba 5p. A shell may have gaps between its marks, so its centre is a mean and needn't be a level. Weight in a distant band can pull a mark far out, and the centre too.", "The shares of the highest filled and the lowest empty state are means over any states that are degenerate with them. Those within 0.3 eV can differ, since a flatter band nearby can outweigh that state.", "The rest of the states lies in shells that aren't named, such as most elements' outer s, or in no orbital, as between the atoms. Most metals' empty p shells aren't projected on, so their neighbours' counts and shares take in part of that weight.", "The empty d shell of Ba is projected on for the shares, and not for the counts.", "The d shell of Ba is wide enough to take in part of the neighbours' states, so its weight in the filled states can be too high.", "These states are calculated without spin–orbit coupling, which would split Ba 5p and Se 4p.", "The remaining notes are on the crystal's structure and ground state.", "The gap in r²SCAN+rVV10 is typically 20 to 30% too narrow, by our tests."], "values": {"filled_shells": {"Ba 5p": {"electrons_per_atom": 6.0, "centre_eV": -12.01, "lower_mark_eV": -12.3, "upper_mark_eV": -11.0}, "Se 4p": {"electrons_per_atom": 4.7, "centre_eV": -1.8, "lower_mark_eV": -3.7, "upper_mark_eV": -0.2}, "F 2p": {"electrons_per_atom": 5.7, "centre_eV": -4.49, "lower_mark_eV": -4.8, "upper_mark_eV": -4.0}}, "shares_within_0.3_eV_of_the_valence_band_top_percent": {"Se 4p": 86, "Ba 5d": 8, "F 2p": 2, "the rest": 4}, "shares_within_0.3_eV_of_the_conduction_band_bottom_percent": {"Se 4p": 66, "Ba 5d": 16, "F 2p": 2, "the rest": 16}, "shares_of_the_highest_filled_state_percent": {"Se 4p": 87, "Ba 5d": 9, "F 2p": 2, "the rest": 2}, "shares_of_the_lowest_empty_state_percent": {"Se 4p": 61, "Ba 5d": 24, "F 2p": 2, "the rest": 14}}, "structure": {"cell": {"a": 6.274, "b": 6.371, "c": 7.452, "beta": 103.78}, "sites": [["Ba", "4i", 0.2072, 0, 0.8008], ["Se", "4i", 0.348, 0, 0.3702], ["F", "4g", 0, 0.2379, 0]], "relaxed_in": "r²SCAN+rVV10", "starting_structure": "a calculated one from the Alexandria database"}, "ground_state": {"method": "r²SCAN+rVV10", "program": "our DFT code", "energy_above_hull_meV_per_atom": 0, "magnetic_order": "none"}, "notes_on_the_results": {"notes": ["The highest energy at which Ba 5p holds most of the states is −11.65 eV, and the next band begins 0.75 eV above that.", "The remaining notes are on the crystal's structure and ground state.", "The crystal's relaxation began in space group P-1 with 6 atoms in the primitive cell, and ended within 0.03 Å of the higher symmetry of space group C2/m."]}, "run_times": {"this_property": ["Our DFT code, r²SCAN+rVV10 single point with density of states, 2 runs (6 atoms, 144 k-points, 1,352-point k-mesh for the density of states): 20 to 25 s each on 16 vCPUs (AMD EPYC).", "Of these, the runs added for the analysis of the shells (methods run: r²SCAN+rVV10) used 6.7 vCPU-minutes.", "Of these, the runs added for the analysis of the band edges (methods run: r²SCAN+rVV10) used 5.3 vCPU-minutes.", "A calculation may also rest on runs that weren't added for it."]}}